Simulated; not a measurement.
{"material": "amorphous In₉₁W₉ oxide", "family": "amorphous oxide semiconductors", "design": {"base": "In", "second": "W", "second_percent": 9, "third": null, "third_percent": 0, "fourth": null, "fourth_percent": 0}, "nominal_atomic_percent": {"In": 34.54, "O": 62.05, "W": 3.42}, "method": "One cell of this glass, which learned potentials quenched from the melt and DFT then relaxed. One cell's values scatter about the glass's. Springs kept the hot anions from pairing. So fast a quench leaves more disorder than a real glass has, and the composition may really crystallise or unmix. VASP then calculated the cells in r²SCAN+rVV10 at one k-point, without spin. A cell counts as relaxed if no force is over 0.15 eV/Å. A learned potential proposes how the ions follow a strain or a field, and directions in which it slides are pinned. That can leave one cell's modulus a fifth too high. The moduli are Voigt's averages, an upper bound. Neighbours are counted within 1.32 times the cation's usual distance to its three nearest anions, and their means are over the cations. The mean bond length averages each kind of bond's median. The formation energy is from the elements' crystals and molecules, whose runs had their own cutoff and k-meshes, with no correction. The electrons' responses are plain r²SCAN's. ε∞ is from our DFT code, by perturbation theory on a 3×3×3 mesh, with the cells as VASP had relaxed them. The ions' part of κ is VASP's, with Born charges from a finite field at one k-point. The spectrum is VASP's, of independent electrons on a 3×3×3 mesh, with the empty bands raised by HSE06's shift. Tauc's line is fitted where α is 30,000 to 200,000 per cm, and no gap is given where it ends well below the cells' lowest transitions. The index is at 633 nm, from our DFT code's ε∞, with that spectrum's dispersion.", "check_against_measurements": {"summary": "Against measurements on dense films and bulk glasses of oxides and oxynitrides, this method's mean error, and its root-mean-square error in a change, were: density 1% low and 5% (45 cases); Young's modulus 18% low and 21% (29 cases); index 1% high and 3% (34 cases); dielectric constant κ 3% low and 37% (76 cases); Tauc gap 13% low and 23% (31 cases, and 1 with no value). Over amorphous materials of all sorts, they were 1% high and 2% for 50 bond lengths, and 1% high and 13% for 53 coordination numbers. No formation energy or thermal conductivity was compared. Those cases had ε∞ from VASP's finite field at one k-point, so the index and κ with our DFT code's ε∞ haven't been compared with measurements.", "properties": {"density": {"bar": "met", "least_change_taken_as_resolved": "12%"}, "Young's modulus": {"bar": "missed, with an error in a change of 21% (23% among films), against a bar of 11% and 64% for predicting no change", "least_change_taken_as_resolved": "26%"}, "refractive index": {"bar": "missed, with an error in a change of 4.1% among films, against a bar of 3.5% and 19% for predicting no change", "least_change_taken_as_resolved": "7%"}, "dielectric constant κ": {"bar": "missed, with an error in a change of 37% (45% among films), against a bar of 15% and 90% for predicting no change", "least_change_taken_as_resolved": "57%"}, "mean bond length": {"bar": "missed, with an error in a change of 2.7% among films, against a bar of 2% and 22% for predicting no change", "least_change_taken_as_resolved": "4%"}, "mean coordination number": {"bar": "missed, with an error in a change of 13% (15% among films), against a bar of 10% and 69% for predicting no change", "least_change_taken_as_resolved": "17%"}}}, "atoms_in_the_cell": {"In": 34, "O": 63, "W": 4}, "density_g_per_cm3": 6.913, "youngs_modulus_gpa": 96.15, "mean_coordination": 5.526, "mean_bond_length_angstrom": 2.12, "formation_energy_ev_per_atom": -1.867, "static_dielectric_constant": 17.741, "refractive_index": 2.169, "tauc_gap_ev": 2.661, "bulk_modulus_gpa": 102.726, "shear_modulus_gpa": 35.77, "electronic_dielectric_constant": 4.44, "hse06_gap_between_levels_at_gamma_ev": 2.52, "failures": [], "structure_from_the_learned_potential": {"cubic_cell_side_angstrom": 11.081, "positions_angstrom": {"In": [[10.832, 0.302, 6.043], [3.072, 6.075, 5.038], [9.288, 2.274, 10.609], [0.989, 5.068, 10.779], [0.448, 3.121, 8.176], [8.723, 10.608, 8.964], [6.433, 6.305, 5.838], [6.632, 4.109, 9.382], [3.595, 5.601, 8.261], [5.49, 0.235, 9.168], [1.096, 2.32, 1.272], [9.832, 1.898, 3.499], [1.506, 9.688, 3.931], [3.478, 2.695, 9.926], [4.763, 0.685, 4.08], [0.864, 0.068, 9.57], [7.25, 0.655, 1.505], [7.303, 4.057, 3.178], [11.045, 8.028, 9.921], [7.568, 11.056, 5.897], [1.45, 8.663, 7.19], [8.53, 5.809, 0.658], [4.31, 8.274, 2.885], [4.074, 4.594, 1.859], [8.534, 3.39, 6.297], [9.238, 6.092, 8.246], [2.765, 1.037, 7.108], [3.423, 0.149, 1.369], [3.411, 8.378, 10.343], [2.046, 2.906, 4.333], [5.348, 2.981, 6.352], [9.573, 8.226, 5.89], [1.707, 7.344, 1.837], [10.483, 10.444, 1.373]], "O": [[4.811, 7.479, 4.939], [4.212, 10.028, 7.869], [10.258, 9.891, 10.357], [8.301, 9.321, 4.539], [6.317, 1.494, 5.187], [5.607, 10.019, 5.412], [5.608, 9.245, 10.019], [7.074, 5.991, 8.591], [2.987, 7.241, 6.951], [10.029, 6.208, 10.255], [10.216, 6.793, 4.181], [1.098, 5.056, 4.77], [8.436, 6.616, 6.398], [1.896, 1.805, 8.959], [0.076, 3.254, 10.621], [10.742, 7.612, 7.858], [2.602, 3.785, 0.52], [6.866, 6.925, 11.021], [7.906, 2.108, 2.837], [2.37, 7.664, 3.795], [1.756, 9.15, 9.308], [9.795, 4.148, 7.779], [4.209, 0.882, 10.624], [6.201, 8.955, 2.337], [10.159, 1.228, 8.951], [4.471, 1.865, 8.029], [8.516, 10.207, 2.09], [1.612, 7.036, 10.821], [7.648, 0.822, 10.533], [1.185, 10.8, 7.449], [3.613, 1.876, 5.384], [0.356, 3.201, 3.047], [0.499, 8.99, 2.215], [3.285, 9.141, 1.096], [7.273, 6.942, 3.793], [3.731, 6.618, 1.666], [3.467, 10.268, 3.368], [7.018, 11.069, 7.908], [4.566, 7.002, 9.431], [6.066, 4.404, 1.636], [9.622, 4.013, 4.615], [4.656, 4.31, 9.627], [8.048, 8.478, 9.062], [8.161, 3.995, 10.686], [1.795, 4.693, 8.795], [9.286, 10.151, 6.918], [5.828, 7.917, 7.344], [9.125, 1.483, 5.553], [0.283, 9.141, 5.517], [0.207, 0.377, 3.96], [2.937, 9.533, 5.743], [5.35, 0.723, 2.122], [3.537, 4.39, 3.865], [2.729, 1.815, 2.566], [6.859, 4.304, 5.199], [1.379, 0.337, 0.509], [1.024, 2.223, 6.264], [10.096, 1.415, 1.324], [8.862, 7.658, 1.706], [9.097, 4.863, 2.374], [7.023, 3.054, 7.679], [0.488, 5.616, 1.961], [4.553, 4.997, 6.501]], "W": [[10.7, 5.2, 3.627], [4.552, 8.969, 6.414], [7.809, 8.437, 2.939], [6.468, 7.692, 9.465]]}}, "structure_relaxed_by_dft": {"cubic_cell_side_angstrom": 11.07, "positions_angstrom": {"In": [[10.819, 0.306, 6.027], [3.072, 6.07, 5.025], [9.272, 2.275, 10.585], [0.978, 5.067, 10.731], [0.446, 3.1, 8.153], [8.713, 10.582, 8.953], [6.426, 6.309, 5.807], [6.606, 4.101, 9.418], [3.591, 5.616, 8.267], [5.514, 0.249, 9.183], [1.087, 2.332, 1.263], [9.811, 1.902, 3.486], [1.509, 9.669, 3.92], [3.471, 2.685, 9.913], [4.773, 0.669, 4.1], [0.845, 0.077, 9.57], [7.235, 0.647, 1.5], [7.27, 4.052, 3.152], [11.046, 8.027, 9.93], [7.56, 11.037, 5.889], [1.441, 8.666, 7.187], [8.562, 5.822, 0.654], [4.319, 8.268, 2.888], [4.049, 4.534, 1.861], [8.506, 3.382, 6.283], [9.228, 6.071, 8.236], [2.791, 0.979, 7.11], [3.421, 0.154, 1.381], [3.43, 8.432, 10.302], [2.043, 2.891, 4.341], [5.331, 2.993, 6.351], [9.566, 8.214, 5.89], [1.732, 7.31, 1.826], [10.489, 10.439, 1.395]], "O": [[4.804, 7.49, 4.946], [4.178, 10.029, 7.901], [10.24, 9.886, 10.364], [8.259, 9.291, 4.548], [6.322, 1.509, 5.197], [5.585, 10.018, 5.428], [5.624, 9.246, 10.016], [7.058, 5.983, 8.605], [3.019, 7.286, 6.961], [10.042, 6.2, 10.234], [10.176, 6.789, 4.183], [1.095, 5.067, 4.756], [8.404, 6.62, 6.407], [1.899, 1.79, 8.938], [0.072, 3.245, 10.575], [10.743, 7.593, 7.855], [2.573, 3.793, 0.498], [6.863, 6.909, 11.044], [7.891, 2.11, 2.817], [2.361, 7.658, 3.802], [1.744, 9.16, 9.306], [9.798, 4.143, 7.741], [4.227, 0.896, 10.638], [6.201, 8.962, 2.31], [10.136, 1.223, 8.922], [4.479, 1.858, 8.034], [8.523, 10.212, 2.125], [1.646, 7.021, 10.792], [7.621, 0.824, 10.512], [1.164, 10.787, 7.444], [3.614, 1.858, 5.394], [0.353, 3.203, 3.047], [0.527, 8.966, 2.185], [3.306, 9.124, 1.095], [7.247, 6.919, 3.748], [3.749, 6.571, 1.729], [3.463, 10.258, 3.366], [7.011, 11.041, 7.892], [4.573, 6.999, 9.448], [6.031, 4.29, 1.577], [9.599, 4.01, 4.606], [4.629, 4.316, 9.628], [8.063, 8.466, 9.083], [8.189, 4.018, 10.654], [1.787, 4.689, 8.749], [9.288, 10.128, 6.916], [5.833, 7.938, 7.361], [9.115, 1.476, 5.542], [0.286, 9.124, 5.499], [0.193, 0.36, 3.925], [2.93, 9.577, 5.753], [5.346, 0.708, 2.141], [3.544, 4.367, 3.885], [2.736, 1.848, 2.554], [6.832, 4.308, 5.177], [1.389, 0.343, 0.512], [1.029, 2.204, 6.242], [10.082, 1.419, 1.304], [8.881, 7.681, 1.681], [9.079, 4.845, 2.367], [7.004, 3.088, 7.682], [0.462, 5.612, 1.945], [4.542, 5.016, 6.5]], "W": [[10.678, 5.195, 3.619], [4.529, 8.957, 6.44], [7.808, 8.434, 2.921], [6.477, 7.67, 9.471]]}}, "run_times": ["melt and quench on the learned potential PET-MAD-S 1.6, 2 runs (97 to 101 atoms): 2,537 to 6,902 s each on 16 vCPUs (AMD EPYC, Intel Xeon).", "melt and quench on the learned potential PET-MAD-S 1.6 (97 atoms): 5,518 s on 4 vCPUs (Intel Xeon).", "r²SCAN response to a field in our DFT code, 4 runs (97 to 101 atoms): 29 to 45 s each on one H100."]}